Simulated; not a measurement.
{"formula": "Ag3In(AsO4)2", "space_group": "C2/m", "property": "band gap", "method": {"name": "HSE06, without phonons or spin–orbit coupling, but for the values that name the coupling", "program": "dft", "known_error": "In our tests on 80 compounds of Cu or Ag, HSE06 missed the measured gap by 0.35 eV on average, and was usually too narrow."}, "notes": ["HSE06's band edges were sought on its k-mesh, at points where the ground state's bands lie at or near their edges, and where its own levels pointed to a narrower gap. So a place that symmetry doesn't fix is usually taken from those bands, and is only rough.", "Coordinates of k are in the reciprocal axes of the conventional cell."], "structure": {"cell": {"a": 9.048, "b": 5.743, "c": 7.259, "beta": 92.7}, "sites": [["Ag", "2a", 0, 0, 0], ["Ag", "4i", 0.3215, 0, 0.8123], ["In", "2c", 0, 0, 0.5], ["As", "4i", 0.3443, 0, 0.2963], ["O", "4i", 0.2388, 0, 0.4816], ["O", "4i", 0.2386, 0, 0.1002], ["O", "8j", 0.0391, 0.2657, 0.7072]], "relaxed_in": "r²SCAN", "starting_structure": "a calculated one, made by putting other elements into a structure from the Materials Project or the Crystallography Open Database and relaxing it with the learned potential PET-OMat"}, "values": {"band_gap_eV": 2.03, "gap_type": "indirect", "valence_top_at": "near k = (0, 0.53, 0.5)", "conduction_bottom_at": "Γ", "least_direct_gap_eV": 2.23, "least_direct_gap_at": "Γ", "band_gap_with_spin_orbit_eV": 2.0}, "ground_state": {"method": "r²SCAN", "program": "dft", "energy_above_hull_meV_per_atom": 10, "band_gap_eV": 0.84, "magnetic_order": "none"}, "notes_on_the_results": {"notes": ["The gap with spin–orbit coupling is HSE06's, less the 0.03 eV that the coupling takes from the gap in r²SCAN on this structure."]}, "run_times": {"this_property": ["HSE06 single point with band energies (14 atoms, 75 k-points, bands at 6 k-points): 47 s on 16 vCPUs (AMD EPYC).", "r²SCAN+SOC single point with band energies (14 atoms, 75 k-points, with a search for the band edges over many further k-points): 14 s on 16 vCPUs (AMD EPYC).", "Together these used 16 vCPU-minutes.", "Of these, the runs added for a study of the band edges with spin–orbit coupling (methods run: r²SCAN+SOC) used 3.7 vCPU-minutes.", "A calculation may also rest on runs that weren't added for it."]}}